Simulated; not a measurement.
{"material": "amorphous Ge₄₄Te₂₉Se₂₇", "family": "selector and phase-change alloys", "design": {"base": "Ge", "second": "Se", "second_percent": 27, "third": "Te", "third_percent": 29, "fourth": null, "fourth_percent": 0}, "nominal_atomic_percent": {"Ge": 44.0, "Se": 27.0, "Te": 29.0}, "method": "One cell of this glass, which learned potentials quenched from the melt and DFT then relaxed. One cell's values scatter about the glass's. The melts were cooled under a load, which was chosen to bring six trial glasses near their measured densities. So fast a quench leaves more disorder than a real glass has, and the composition may really crystallise or unmix. VASP then calculated the cells in r²SCAN+rVV10 at one k-point, without spin. A cell counts as relaxed if no force is over 0.15 eV/Å. A learned potential proposes how the ions follow a strain or a field, and directions in which it slides are pinned. That can leave one cell's modulus a fifth too high. The moduli are Voigt's averages, an upper bound. Neighbours are counted within 0.4 Å of the sum of their covalent radii but not across four-membered rings, and their means are over the atoms. The mean bond length averages each kind of bond's median. The formation energy is from the elements' crystals and molecules, whose runs had their own cutoff and k-meshes, with no correction. The electrons' responses are plain r²SCAN's. The spectrum is of independent electrons on a finer mesh, with the empty bands raised by HSE06's shift. Tauc's line is fitted where α is 100,000 to 400,000 per cm. The index is at 1550 nm, from that spectrum alone. The index leaves out the defects' absorption, below the Tauc gap or under 0.25 eV in r²SCAN. A nearly gapless cell's index can be a fifth from the others'.", "check_against_measurements": {"summary": "Against measurements on chalcogenide films and glasses, this method's mean error, and its root-mean-square error in a change, were: density 3% low and 4% (32 cases, and 1 with no value); Young's modulus 14% low and 20% (32 cases); index 7% high and 11% (18 cases); dielectric constant κ 4% high and 24% (8 cases, and 2 with no value); Tauc gap 22% low and 29% (27 cases). Over amorphous materials of all sorts, they were 1% high and 2% for 50 bond lengths, and 1% high and 13% for 53 coordination numbers. Between like materials the Tauc gap did no better than predicting no change. There were too few cases to judge dielectric constant κ. No formation energy or thermal conductivity was compared.", "properties": {"density": {"bar": "met", "least_change_taken_as_resolved": "10%"}, "Young's modulus": {"bar": "missed, with an error in a change of 20%, against a bar of 13% and 44% for predicting no change", "least_change_taken_as_resolved": "22%"}, "refractive index": {"bar": "missed, with an error in a change of 11%, against a bar of 3.5% and 22% for predicting no change", "least_change_taken_as_resolved": "13%"}, "mean bond length": {"bar": "missed, with an error in a change of 2.7% among films, against a bar of 2% and 22% for predicting no change", "least_change_taken_as_resolved": "4%"}, "mean coordination number": {"bar": "missed, with an error in a change of 13% (15% among films), against a bar of 10% and 69% for predicting no change", "least_change_taken_as_resolved": "17%"}}, "failed": {"Tauc gap, between like materials": "an error in a change of 29%, against a bar of 9% and 24% for predicting no change"}}, "atoms_in_the_cell": {"Ge": 44, "Se": 27, "Te": 29}, "density_g_per_cm3": 5.152, "youngs_modulus_gpa": 29.564, "mean_coordination": 2.86, "mean_bond_length_angstrom": 2.58, "formation_energy_ev_per_atom": -0.052, "bulk_modulus_gpa": 20.346, "shear_modulus_gpa": 11.752, "failures": [], "structure_from_the_learned_potential": {"cubic_cell_side_angstrom": 14.276, "positions_angstrom": {"Ge": [[9.592, 9.73, 3.73], [4.57, 6.801, 9.606], [7.783, 6.627, 10.228], [8.18, 2.605, 1.347], [1.268, 4.624, 14.072], [10.179, 13.117, 2.112], [1.181, 6.923, 10.99], [10.236, 9.714, 0.105], [6.404, 9.915, 12.435], [6.462, 4.227, 7.533], [13.9, 1.884, 6.586], [11.698, 6.88, 10.616], [1.88, 12.409, 11.492], [4.021, 14.178, 8.808], [13.099, 8.602, 4.442], [9.127, 7.493, 14.231], [11.997, 2.895, 9.407], [10.742, 7.317, 7.429], [4.463, 8.861, 10.973], [5.686, 3.235, 9.708], [6.676, 3.982, 4.406], [1.22, 6.232, 3.122], [2.647, 9.694, 3.091], [1.775, 8.469, 6.686], [5.159, 0.778, 12.592], [11.561, 1.639, 0.204], [4.588, 1.949, 1.406], [13.51, 2.985, 3.148], [10.158, 14.069, 10.672], [8.231, 5.77, 1.517], [9.567, 3.801, 12.27], [8.824, 6.921, 5.769], [3.845, 11.505, 1.632], [6.124, 10.59, 6.17], [13.484, 11.224, 2.419], [7.318, 9.869, 2.375], [12.64, 11.071, 12.265], [7.24, 12.754, 7.033], [1.518, 11.15, 9.247], [1.838, 0.679, 13.852], [0.194, 13.189, 1.073], [10.929, 13.502, 6.886], [10.751, 11.361, 8.314], [1.636, 2.429, 3.658]], "Se": [[5.694, 14.169, 0.418], [9.052, 4.547, 9.949], [4.832, 3.692, 5.875], [10.316, 10.276, 12.1], [0.825, 0.209, 11.629], [0.196, 4.947, 11.777], [11.499, 11.499, 3.797], [3.54, 2.442, 13.1], [11.759, 2.637, 11.729], [11.882, 1.301, 2.686], [7.271, 7.522, 12.773], [1.851, 2.42, 6.031], [1.589, 8.029, 1.639], [6.779, 1.895, 3.183], [2.768, 7.954, 12.423], [0.37, 6.749, 5.317], [9.063, 0.84, 0.114], [2.154, 13.098, 7.863], [0.739, 10.638, 4.293], [9.912, 8.182, 9.572], [5.28, 5.102, 11.131], [0.259, 2.41, 0.211], [5.845, 0.41, 7.379], [3.843, 10.249, 9.128], [8.648, 11.387, 0.841], [6.964, 4.235, 0.107], [14.13, 2.01, 8.932]], "Te": [[3.885, 8.335, 4.973], [2.207, 6.243, 8.571], [3.077, 4.43, 2.803], [8.934, 13.842, 5.253], [6.264, 6.864, 7.599], [6.108, 11.811, 3.72], [12.374, 3.684, 5.501], [12.659, 9.117, 7.05], [12.691, 9.136, 0.916], [6.477, 6.391, 3.341], [13.285, 13.77, 5.8], [8.765, 9.765, 6.252], [4.582, 12.914, 11.155], [1.563, 11.267, 13.934], [10.126, 1.339, 8.381], [5.114, 9.383, 0.504], [11.101, 6.134, 13.137], [3.295, 2.33, 9.37], [2.915, 0.348, 2.865], [8.389, 12.248, 9.432], [10.018, 4.087, 2.377], [10.593, 7.253, 3.747], [11.992, 13.179, 14.161], [7.188, 1.755, 11.235], [12.463, 5.394, 8.429], [8.637, 3.821, 6.14], [13.589, 8.706, 10.662], [12.468, 12.696, 10.008], [13.426, 5.293, 1.795]]}}, "structure_relaxed_by_dft": {"cubic_cell_side_angstrom": 14.277, "positions_angstrom": {"Ge": [[9.553, 9.69, 3.725], [4.699, 6.769, 9.889], [8.212, 6.443, 10.357], [8.014, 2.512, 1.514], [1.235, 4.909, 14.141], [9.854, 13.186, 1.917], [1.202, 7.017, 10.991], [10.129, 9.659, 14.119], [6.394, 9.999, 12.508], [6.472, 4.228, 7.532], [13.918, 1.732, 6.519], [11.799, 6.966, 10.501], [1.944, 12.361, 11.532], [3.977, 14.223, 8.749], [13.413, 8.898, 4.262], [8.996, 7.444, 14.103], [12.018, 2.824, 9.362], [10.877, 7.119, 7.146], [4.458, 8.908, 11.127], [5.673, 3.197, 9.7], [6.376, 4.079, 4.169], [1.41, 6.209, 3.342], [2.834, 9.592, 3.483], [1.701, 8.714, 6.672], [5.135, 0.716, 12.56], [11.531, 1.634, 0.282], [4.642, 1.554, 1.646], [13.537, 3.05, 3.173], [10.112, 14.123, 10.615], [8.135, 5.822, 1.525], [9.525, 3.662, 12.141], [8.665, 6.795, 5.534], [3.94, 11.452, 2.121], [6.026, 10.597, 6.235], [13.168, 11.55, 1.984], [7.355, 9.816, 2.364], [12.658, 11.111, 12.253], [7.179, 12.806, 6.991], [1.56, 11.092, 9.287], [1.698, 0.973, 13.655], [0.941, 13.556, 1.069], [10.917, 13.388, 6.871], [10.724, 11.293, 8.342], [1.633, 2.277, 3.602]], "Se": [[5.643, 13.95, 0.327], [9.126, 4.265, 9.739], [4.703, 4.092, 5.974], [10.317, 10.364, 11.881], [0.799, 0.159, 11.591], [0.109, 5.131, 11.889], [11.253, 11.442, 3.655], [3.573, 2.418, 13.075], [11.751, 2.494, 11.675], [11.899, 1.363, 2.734], [6.922, 7.579, 12.988], [1.87, 2.297, 5.974], [1.705, 8.097, 1.903], [6.668, 1.513, 3.266], [2.659, 8.112, 12.512], [0.284, 6.886, 5.408], [9.013, 0.869, 0.134], [2.148, 13.033, 7.847], [1.104, 10.58, 4.858], [10.004, 8.08, 9.321], [5.427, 4.975, 11.288], [0.199, 2.663, 0.14], [5.765, 0.496, 7.291], [3.889, 10.215, 9.186], [8.556, 11.337, 0.663], [6.726, 4.176, 0.356], [14.112, 1.82, 8.877]], "Te": [[3.953, 8.005, 5.229], [2.409, 6.24, 8.762], [3.162, 4.249, 2.697], [8.9, 13.897, 5.274], [6.6, 6.873, 8.059], [6.192, 11.747, 3.739], [12.432, 3.658, 5.564], [12.612, 9.164, 6.842], [12.573, 9.262, 0.623], [6.647, 7.047, 3.31], [13.263, 13.631, 5.704], [8.665, 9.78, 6.207], [4.62, 12.916, 11.031], [1.845, 11.397, 14.027], [10.143, 1.338, 8.224], [5.129, 9.522, 0.63], [10.973, 6.102, 12.898], [3.241, 2.363, 9.342], [2.814, 14.149, 3.01], [8.302, 12.246, 9.357], [9.834, 4.097, 2.491], [10.624, 7.301, 3.633], [11.914, 13.153, 0.002], [7.181, 1.668, 11.211], [12.652, 5.33, 8.486], [8.493, 3.836, 5.92], [13.624, 8.829, 10.468], [12.409, 12.745, 9.972], [13.528, 5.429, 1.912]]}}, "run_times": ["melt and quench on a learned NEP in LAMMPS, and an anneal on PET-MAD-S 1.6, 6 runs (100 atoms): 809 to 1,395 s each on 4 vCPUs (AMD EPYC).", "r²SCAN+rVV10 relaxation in VASP, 6 runs (100 atoms): 418 to 1,923 s each on 16 vCPUs (AMD EPYC).", "r²SCAN response to a field in VASP, 4 runs (100 atoms): 2,069 to 4,781 s each on 16 vCPUs (AMD EPYC).", "r²SCAN+rVV10 force constants in VASP, 4 runs (100 atoms): 441 to 720 s each on 16 vCPUs (AMD EPYC, Intel Xeon).", "r²SCAN+rVV10 elastic constants in VASP, 6 runs (100 atoms): 700 to 1,293 s each on 16 vCPUs (AMD EPYC).", "HSE06 levels in VASP, 4 runs (100 atoms): 196 to 257 s each on 16 vCPUs (AMD EPYC, Intel Xeon).", "r²SCAN optical spectrum in VASP, 4 runs (100 atoms): 615 to 1,130 s each on 16 vCPUs (AMD EPYC)."]}